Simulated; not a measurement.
{"formula": "C15H11AsOS2", "space_group": "Cc", "property": "effective masses", "method": {"name": "r²SCAN+rVV10 without spin–orbit coupling or phonons, as the bare bands' conductivity masses, averaged over each edge's carriers at 300 K", "program": "The DFT code and BoltzTraP2 26.3.1"}, "notes": ["A carrier's mass is the harmonic mean over directions.", "The distance to the next band is the least at one k-point, among the states within 0.1 eV of the edge.", "A density-of-states mass gives the effective density of states at 300 K, and can lie under the conductivity mass where a band isn't parabolic.", "Values are capped at 50 mₑ. A heavier mass is only rough, and the interpolation's noise can make it far too light.", "Coordinates of k are in the reciprocal axes of the conventional cell.", "The remaining notes are on the crystal's structure and ground state.", "In a crystal of molecules, the gap in r²SCAN+rVV10 was typically 35 to 45% narrower than by G₀W₀ in our tests."], "caution": "Some of these results are doubtful; see the notes after them.", "structure": {"cell": {"a": 10.6, "b": 16.283, "c": 8.111, "beta": 100.49}, "sites": [["C", "4a", 0, 0.0217, 0], ["C", "4a", 0.0094, 0.1917, 0.9621], ["C", "4a", 0.05, 0.3405, 0.3659], ["C", "4a", 0.0873, 0.3752, 0.6487], ["C", "4a", 0.0941, 0.0572, 0.9225], ["C", "4a", 0.0984, 0.1424, 0.9036], ["C", "4a", 0.1325, 0.3332, 0.5226], ["C", "4a", 0.1662, 0.3707, 0.8117], ["C", "4a", 0.1924, 0.0721, 0.397], ["C", "4a", 0.2755, 0.3224, 0.8259], ["C", "4a", 0.2883, 0.3652, 0.1002], ["C", "4a", 0.3445, 0.3188, 0.9921], ["C", "4a", 0.4119, 0.4281, 0.5588], ["C", "4a", 0.4153, 0.3431, 0.5404], ["C", "4a", 0.4445, 0.1118, 0.8747], ["H", "4a", 0.0135, 0.2578, 0.9453], ["H", "4a", 0.0664, 0.3123, 0.251], ["H", "4a", 0.1074, 0.104, 0.3299], ["H", "4a", 0.1727, 0.1691, 0.8449], ["H", "4a", 0.2026, 0.0834, 0.5316], ["H", "4a", 0.2771, 0.094, 0.3523], ["H", "4a", 0.3207, 0.375, 0.2329], ["H", "4a", 0.3394, 0.4561, 0.6192], ["H", "4a", 0.3666, 0.0949, 0.7757], ["H", "4a", 0.4318, 0.2839, 0.0322], ["H", "4a", 0.4944, 0.4559, 0.0158], ["As", "4a", 0.2875, 0.2713, 0.6114], ["O", "4a", 0.1854, 0.0139, 0.863], ["S", "4a", 0.1507, 0.4132, 0.0003], ["S", "4a", 0.4433, 0.0775, 0.075]], "relaxed_in": "r²SCAN+rVV10", "starting_structure": "a measured one from the Crystallography Open Database"}, "values": {"electron_mass_mₑ": 2.4, "electron_masses_by_direction_mₑ": {"at 7° from c": 1.4, "along b": 3.0, "at 7° from the normal to the bc plane": 4.0}, "electron_density_of_states_mass_mₑ": 2.2, "effective_density_of_conduction_states_at_300_K_per_cm3": 8.2e+19, "conduction_bottom_at": "Γ", "distance_to_the_next_conduction_band_eV": 0.18, "hole_mass_mₑ": 17, "hole_masses_by_direction_mₑ": {"at 4° from c": 7.8, "at 4° from the normal to the bc plane": 24, "along b": "over 50"}, "hole_density_of_states_mass_mₑ": 15, "effective_density_of_valence_states_at_300_K_per_cm3": 1.5e+21, "valence_top_at": "near k = (0.13, 0.83, −0.47)", "distance_to_the_next_valence_band_eV": 0.0}, "ground_state": {"method": "r²SCAN+rVV10", "program": "dft", "energy_above_hull_meV_per_atom": 260, "magnetic_order": "none"}, "notes_on_the_results": {"notes": ["Holes, whose edge lies at a point near k = (0.13, 0.83, −0.47): 7.75 mₑ at 4° from c, 23.8 at 4° from the normal to the bc plane and 130 along b, with a harmonic mean of 16.8. Their density-of-states mass, with all bands and valleys, is 15.0 mₑ. At the edge's own wavevector, the next band lies 0.02 eV lower. Among the states within 0.1 eV of the edge, that vertical distance falls to zero."], "on_the_method": {"known_error": "We have no test on crystals of molecules or on bands as narrow as its holes', whose masses depend strongly on the functional, and whose real carriers often hop as small polarons."}}, "run_times": {"this_property": ["r²SCAN+rVV10 single point with band energies, 6 runs (60 atoms, 16 k-points): from 17 s (bands at 1 k-point) to 3.3 min (bands at 320 k-points) on 16 vCPUs, summing to 7.4 min.", "BoltzTraP2, band interpolation and Boltzmann transport (60 atoms, 5 bands, 284 irreducible k-points): 3 s on 4 vCPUs (Intel Xeon).", "Together these used 2.0 vCPU-hours."]}}